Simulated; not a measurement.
{"formula": "CaNi2GeN", "space_group": "Cmcm", "property": "electric field gradients and quadrupole couplings", "method": {"name": "r²SCAN", "program": "our DFT code", "known_error": "In our tests on 74 crystals, none a known magnet or with a U, 83 quadrupole couplings lay typically 10% from the measured ones, but small ones can be far off, and in four salts with nearly degenerate d orbitals Fe's Mössbauer splittings were mostly 1.6 to 3 times too large."}, "notes": ["The gradients are for atoms at rest. Vzz is the tensor's principal value of largest size. A coupling is the size of eQVzz/h, for the isotope's tabulated quadrupole moment Q (Stone, IAEA, INDC(NDS)-0833, 2021).", "The gradient at Ni is less sure than the known error says. In our repeats of gradients over 0.3 × 10²¹ V/m² that passed our other checks, our DFT code's and VASP's sizes differed by over a quarter at 17 of 48 sites of Ni and 12 of 44 of Ir, against 4% of all others.", "The gradients are those of the magnetic state, whose order, uneven filling of the orbitals or slight distortion can give a site a gradient or an asymmetry that the structure's symmetry forbids. Where it makes a site's atoms differ, the largest is given. An NQR line leaves out the hyperfine field of that order, which would split it."], "caution": "Some of these results are doubtful; see the notes after them.", "structure": {"cell": {"a": 3.624, "b": 11.127, "c": 6.739}, "sites": [["Ca", "4c", 0, 0.4619, 0.25], ["Ni", "8f", 0, 0.1583, 0.0553], ["Ge", "4c", 0, 0.7341, 0.25], ["N", "4a", 0, 0, 0]], "relaxed_in": "r²SCAN", "starting_structure": "a calculated one from the Alexandria database"}, "values": {"sites": {"Ca": {"Vzz_1e21_V_per_m2": 3.02, "asymmetry": 0.42, "isotope": "43Ca", "quadrupole_coupling_size_MHz": 2.98, "highest_NQR_line_MHz": 0.628}, "Ni": {"Vzz_1e21_V_per_m2": 2.13, "asymmetry": 0.61, "isotope": "61Ni", "quadrupole_coupling_size_MHz": 8.33, "highest_NQR_line_MHz": 4.42}, "Ge": {"Vzz_1e21_V_per_m2": 6.04, "asymmetry": 0.41, "isotope": "73Ge", "quadrupole_coupling_size_MHz": 28.6, "highest_NQR_line_MHz": 4.7}, "N": {"Vzz_1e21_V_per_m2": -1.93, "asymmetry": 0.3, "Vzz_axis": "along a", "isotope": "14N", "quadrupole_coupling_size_MHz": 0.954, "highest_NQR_line_MHz": 0.788}}}, "ground_state": {"method": "r²SCAN", "program": "our DFT code", "energy_above_hull_meV_per_atom": 71, "magnetic_order": "ferromagnetic", "kind_of_order_is_decided_in_this_method": false}, "notes_on_the_results": {"notes": ["By Löwdin's projections, N's p orbital along the axis of Vzz holds 1.49 electrons, and the two across it 1.39 each on average. These counts move charge from anions to cations, so they compare only between sites with like neighbours, and to about 0.03 electron. In our tests an imbalance of under 0.2 electron followed the gradient poorly.", "At Ca, Ni and Ge, a coarser mesh of k-points may change the gradient by up to a quarter, or by 0.04 × 10²¹ V/m² where it is small.", "The remaining notes are on the crystal's structure and ground state.", "The magnetic order is undecided, since the lowest states are too close to rank with confidence. DFT often gives a metal weak moments that the real one lacks, so this one's may not be real."]}, "run_times": {"this_property": ["Our DFT code, r²SCAN single point with electric field gradients, 2 runs (10 atoms, spin-polarised): 68 s (1,344 k-points) and 1.9 min (3,024 k-points) on 16 vCPUs (AMD EPYC).", "Our DFT code, r²SCAN single point (10 atoms, 800 k-points, spin-polarised): 44 s on 16 vCPUs (AMD EPYC).", "Together these used 60 vCPU-minutes."]}}